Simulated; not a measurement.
{"formula": "TlPb2Ta3O10", "space_group": "P4/mmm", "property": "band gap", "method": {"name": "HSE06, without phonons or spin–orbit coupling, but for the values that name the coupling", "program": "dft", "known_error": "In our tests on 25 oxides of early transition metals to which it gave 2 to 4 eV, HSE06 missed the measured gap, mostly an edge of absorption, by 0.4 eV on average, and was usually too wide."}, "notes": ["The change that spin–orbit coupling makes to the gap is from HSE06 made self-consistent with it."], "structure": {"cell": {"a": 3.936, "c": 15.293}, "sites": [["Tl", "1a", 0, 0, 0], ["Pb", "2g", 0, 0, 0.3523], ["Ta", "1d", 0.5, 0.5, 0.5], ["Ta", "2h", 0.5, 0.5, 0.2123], ["O", "2e", 0, 0.5, 0.5], ["O", "2h", 0.5, 0.5, 0.0964], ["O", "2h", 0.5, 0.5, 0.3702], ["O", "4i", 0, 0.5, 0.2374]], "relaxed_in": "r²SCAN", "starting_structure": "a calculated one, made by putting other elements into a structure from the Materials Project or the Crystallography Open Database and relaxing it with the learned potential PET-OMat"}, "values": {"band_gap_eV": 3.08, "gap_type": "indirect", "valence_top_at": "X", "conduction_bottom_at": "Z", "least_direct_gap_eV": 4.11, "least_direct_gap_at": "Γ", "band_gap_with_spin_orbit_eV": 3.06, "least_direct_gap_with_spin_orbit_eV": 3.97}, "ground_state": {"method": "r²SCAN", "program": "dft", "energy_above_hull_meV_per_atom": 51, "band_gap_eV": 2.4, "band_gap_with_spin_orbit_eV": 2.38, "magnetic_order": "none"}, "run_times": {"this_property": ["HSE06 single point with band energies, 2 runs (16 atoms, bands at 2 k-points): 10 s (18 k-points) and 17 s (36 k-points) on 16 vCPUs.", "HSE06+SOC single point with band energies (16 atoms, 18 k-points, bands at 2 k-points): 72 s on 16 vCPUs (Intel Xeon).", "Together these used 26 vCPU-minutes."]}}